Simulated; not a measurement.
{"formula": "BaNiO3", "space_group": "P6_3/mmc", "property": "point defect", "of": {"defect": "interstitial O"}, "method": {"name": "HSE06 supercell at one k-point, with the atoms held where r²SCAN left them after a search in PBEsol, and corrected for its size", "program": "VASP 6.6.1, with our DFT code for the band gap and the permittivities, and pydefect 0.10.1 for the correction", "known_error": "This sort of defect wasn't checked systematically, but donors' levels deeper than 0.1 eV were 0.3 eV from measured ones on average, and anion vacancies' 0.5 eV."}, "notes": ["Charges from 0 to −2 were calculated, in a supercell of 60 atoms whose images lie 9.6 Å apart. There, at one mean-value k-point, away from Γ, VASP relaxed nine defect structures with PBEsol, and then, with r²SCAN, the best at each charge that the defect held. A relaxation stops, often at its first step in the second functional, once it is predicted to gain under 4 meV more in the first or 8 meV in the second, and that gain is counted. One that runs out of steps may have up to 50 meV left. The size correction (after Kumagai and Oba) uses a static permittivity of 12 to 103 by axis.", "Each charge's spin was chosen at a k-point that splits degenerate levels, and in PBEsol unless another came close there, so a higher one may be the true one. Only its likeliest places were calculated, so a lower one may have been missed. Only the nearest neighbours are listed, so longer bonds may be left out. The host's Ni may turn high-spin beside a defect, which wasn't sought, so lower states may have been missed.", "In such a compound of Ni, HSE06's gap may be too wide as well as too narrow, and the levels' depths err with it.", "The remaining notes are on the crystal's structure and ground state.", "The gap in r²SCAN is typically 20 to 30% too narrow, by our tests."], "caution": "Some of these results are doubtful; see the notes after them.", "values": {"host_band_gap_eV": 3.25, "stable_charges": null, "transition_levels": [{"charges": "0/-1", "above_valence_band_eV": null, "below_conduction_band_eV": null}]}, "structure": {"cell": {"a": 5.65, "c": 4.779}, "sites": [["Ba", "2c", "1/3", "2/3", 0.25], ["Ni", "2a", 0, 0, 0], ["O", "6h", 0.8533, 0.7066, 0.25]], "relaxed_in": "r²SCAN", "starting_structure": "a calculated one from the Materials Project"}, "ground_state": {"method": "r²SCAN", "program": "our DFT code", "energy_above_hull_meV_per_atom": 0, "magnetic_order": "none"}, "notes_on_the_results": {"notes": ["VASP then ran HSE06 on two of the defect's structures and on the perfect cell, with the atoms held. Those are the states that were stable in r²SCAN or might become so, and the hybrid hasn't tested any other charge. The valence-band top is the perfect cell's highest level, moved by r²SCAN's step from its k-point to the true top, and the gap of 3.3 eV is HSE06's by our DFT code.", "In a hybrid, at least one of this crystal's defects came out stable throughout the gap with its spin spread over many atoms. So the host's own atoms probably take moments in any cell that has spin, which then lies far too low beside those that were run without it. No charge or level here is settled.", "The study in r²SCAN has these doubts. At a charge of −1, but for the move of the conduction-band bottom to HSE06's, electrons are bound hardly more deeply than in the perfect crystal, if at all, and may lie on the host. So that charge isn't counted. Whether a charge more negative than 0 is stable isn't known, since that turns on an energy that this method can't give. The hybrid ran only on its structures, so a level beside a charge of −1 isn't settled here either.", "As the Fermi level rises through the gap, the defect's charge seems to go from 0 to −1. (0/−1) isn't settled, and came out 2.06 eV above the valence-band top and 1.19 eV below the conduction-band bottom. No positive state was found to be stable in the gap.", "Counting from the valence-band top, the study from r²SCAN's energies, in the same gap, has (0/−1) at 2.49 eV. Not all of that study's levels are settled.", "At a charge of −1, with one unpaired electron and 73% of the atoms' spin on two Ni, it has 1 O at 1.38 Å, and one O atom has moved 0.8 Å away from it. At a charge of 0, it has 1 O at 1.39 Å.", "At a charge of −1, HSE06 leaves a force of 1.5 eV/Å, net of any in the perfect cell, on an atom, so that state might gain up to some tenths of an eV by relaxing.", "No run was made at a positive charge, since the search stops where PBEsol shows no level of the defect's own for more holes, so such a state isn't ruled out.", "The remaining notes are on the crystal's structure and ground state.", "The crystal's relaxation began in space group P6_3mc with 10 atoms in the primitive cell, and ended within 0.03 Å of the higher symmetry of space group P6_3/mmc."]}, "run_times": {"this_property": ["Our DFT code, r²SCAN single point (10 atoms, 80 k-points): 7 s on 4 vCPUs (AMD EPYC).", "Our DFT code, HSE06 single point with band energies (10 atoms, 80 k-points, bands at 2 k-points): 26 s on 16 vCPUs (AMD EPYC).", "Our DFT code, r²SCAN single point with band energies (10 atoms, 150 k-points, bands at 4 k-points): 11 s on 4 vCPUs (AMD EPYC).", "Our DFT code, r²SCAN DFPT Γ-point phonons, permittivity and Born charges with their ground state (10 atoms, 150 k-points, further k-points of its own for the field's response): 18 s on 16 vCPUs (AMD EPYC).", "Our DFT code, r²SCAN DFPT Γ-point phonons with their ground state (10 atoms, 576 k-points): 32 s on 16 vCPUs (AMD EPYC).", "pydefect, finite-size charge corrections, 7 runs: 2 to 3 s each on 4 vCPUs, summing to 18 s.", "Its runs, timed or not, include those on the perfect crystal, and the semilocal search for the defect's structures."]}}